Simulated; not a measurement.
{"formula": "Tl2Mg(SeO4)2·6H2O", "space_group": "P2_1/c", "property": "lattice thermal conductivity", "of": {"temperature_K": 300}, "method": {"name": "the phonons' Boltzmann equation with three-phonon, four-phonon and isotope scattering, and wave-like tunnelling between branches, on forces from r²SCAN", "program": "The DFT code, phono3py 4.13 and FourPhonon 1.3, with our own scripts for the force constants", "known_error": "In our tests near 300 K, some in PBEsol, crystals that were too anharmonic for this method or had imaginary modes came out at 0.3 to 4 times the measured value."}, "notes": ["Wavevectors q are in the reciprocal axes of the conventional cell.", "The vibrations are calculated without spin–orbit coupling, which can shift them with such heavy atoms.", "The remaining notes are on the crystal's structure and ground state.", "The gap in r²SCAN is typically 20 to 30% too narrow, by our tests.", "With spin–orbit coupling a gap in r²SCAN is usually too narrow, so it needn't be nearer the real one than the gap without."], "caution": "Some of these results are doubtful; see the notes after them.", "values": {"conductivity_W_per_m_K": null}, "structure": {"cell": {"a": 6.299, "b": 12.543, "c": 9.35, "beta": 105.1}, "sites": [["Tl", "4e", 0.3473, 0.1558, 0.6361], ["Mg", "2a", 0, 0, 0], ["H", "4e", 0.0037, 0.1864, 0.8584], ["H", "4e", 0.0674, 0.5973, 0.7622], ["H", "4e", 0.0975, 0.1227, 0.2452], ["H", "4e", 0.3192, 0.0849, 0.2125], ["H", "4e", 0.3387, 0.5569, 0.4011], ["H", "4e", 0.3313, 0.6399, 0.5243], ["Se", "4e", 0.2671, 0.6341, 0.0904], ["O", "4e", 0.0266, 0.1111, 0.838], ["O", "4e", 0.0324, 0.677, 0.1181], ["O", "4e", 0.1656, 0.1039, 0.1658], ["O", "4e", 0.2244, 0.5658, 0.9357], ["O", "4e", 0.2911, 0.5666, 0.4919], ["O", "4e", 0.3948, 0.5554, 0.228], ["O", "4e", 0.43, 0.7364, 0.0856]], "relaxed_in": "r²SCAN", "starting_structure": "a measured one from the Crystallography Open Database"}, "ground_state": {"method": "r²SCAN", "program": "dft", "energy_above_hull_meV_per_atom": 0, "magnetic_order": "none"}, "notes_on_the_results": {"notes": ["The conductivity isn't settled, since at 300 K the calculated widths of its phonons are on average 28.5% of their frequencies, counting none as over 100%, and we trust this perturbation theory only up to 8%. Without four-phonon scattering, whose calculated rates are unsure once they are so high, the mean width would be 9.0%. The fitted force constants give no imaginary phonon.", "The solution itself came to 1.06 W/(m K), as a mean over directions. That and the figures below may be far off, and count as no values. In our tests, crystals that were too anharmonic mostly came out at 0.4 to 0.9 times their measured conductivities, but CuI at 4 times. The force constants were fitted to the forces in 70 randomly displaced supercells, with Born charges found by perturbation theory with r²SCAN.", "By direction, the solution came to 0.89 W/(m K) along a, 1.13 along b and 1.15 along c.", "The heat capacity is 2.06 MJ/(m³ K). In displacements as large as classical thermal motion's, the cubic forces are 19% of the harmonic ones. The strongest bonds set that figure, which says little of a loosely held atom. Over all the modes, most of which carry little heat, the phonons' widths are on average 28.5% of their frequencies, and would be 9.0% without four-phonon scattering. Four-phonon collisions make 42% of the scattering of those that carry the heat.", "Half of the heat is carried by phonons below 135 cm⁻¹, and nine tenths below 392, in a spectrum that reaches 3512 and whose widest gap runs from 1680 to 3337. Half is carried by free paths of over 0.27 nm, in modes that hold 7.7% of the heat capacity. Half is carried by phonons that are faster than 0.84 km/s, and half by those that live longer than 0.33 ps. These medians follow whichever modes still carry the heat, so more scattering can raise them.", "By frequency, in steps of 50 cm⁻¹ from zero, the shares of the heat are 34, 8, 14, 18, 5, 5, 4, 4 and 6%, with 2% above 450. By branch, counted from the lowest at each wavevector, the first 6 carry 11, 11, 2, 1, 2 and 1%, and the other 180 together 72%.", "These are the 8 modes with the largest shares of the heat on this mesh of 45 wavevectors, each with its number of equivalent wavevectors, its frequency, speed and lifetime, and their joint share: branch 2 at q = (0, 1/3, 0), ×2, 12 cm⁻¹, 1.3 km/s, 5.0 ps, 5.7%; branch 2 at q = (1/5, 0, −1/3), ×2, 19 cm⁻¹, 1.0 km/s, 2.5 ps, 2.5%; branch 1 at q = (0, 1/3, 0), ×2, 8 cm⁻¹, 1.1 km/s, 2.6 ps, 2.4%; branch 1 at q = (1/5, 0, 0), ×2, 12 cm⁻¹, 1.1 km/s, 2.5 ps, 2.4%; branch 1 at q = (1/5, 1/3, 0), ×4, 19 cm⁻¹, 1.1 km/s, 1.1 ps, 1.8%; branch 1 at q = (0, 0, 1/3), ×2, 15 cm⁻¹, 0.97 km/s, 1.6 ps, 1.5%; branch 1 at q = (0, 1/3, 1/3), ×4, 22 cm⁻¹, 1.1 km/s, 0.65 ps, 1.2%; branch 5 at q = (0, 1/3, 0), ×2, 27 cm⁻¹, 1.2 km/s, 1.4 ps, 1.1%. The modes nearest Γ also stand for the longer waves that the mesh misses, so their shares, and those of the lowest frequencies, depend on the mesh. The four-phonon rates are sampled at random, so the lifetime and share of a mode that is scattered mostly that way can be far off.", "It would be 7% higher without four-phonon scattering, the same with one isotope of each element, and the same by relaxation times, which treat every collision as resisting the flow. Tunnelling between modes gives 95% of it, or 1.0 W/(m K), which is left out of the shares of the heat above. In grains of 100 nm, whose walls scatter every phonon, it is 1.06 W/(m K), or 100% as much. That includes 1.0 W/(m K) of tunnelling, which was calculated again with the walls' scattering added to the modes' widths. Of the heat in those grains, tunnelling aside, half is carried below 136 cm⁻¹ and nine tenths below 393, and the lowest three branches carry 23%. With tunnelling, the conductivity within such a grain is 0.89 W/(m K) along a, 1.13 along b and 1.15 along c. Tunnelling isn't calculated again for the mean values without four-phonon scattering and with one isotope of each element, but is held at 1.0 W/(m K).", "By the fitted force constants, the lowest optical mode at Γ is 26 cm⁻¹, moving the atoms mostly along a, with 65% of its kinetic energy on Tl, 18% on O and 13% on Se; and the lowest mode of the waves that double the cell, at q = (0, 1/2, 0), is 14 cm⁻¹, moving the atoms mostly along a, with 56% of its kinetic energy on Tl, 24% on O and 17% on Se. Under 40 cm⁻¹ the fit can be off by tens of cm⁻¹, and can hide a weak instability. A mode can be low because its atoms are heavy, so these shares needn't show which atom is held most loosely.", "At 300 K its phonons are strongly damped. Heat then also shifts their frequencies, which is left out, and can change the value by a third or more. The widths and the four-phonon share may be too high, and the conductivity too low, since the crystal has stiff bonds, with phonons up to 3512 cm⁻¹, and where such bonds swing, as in a molecular ion, this method can overstate four-phonon scattering. Hydrogen's zero-point motion is large, and its effect on the force constants is left out. In our test, r²SCAN gave LiH 1.5 times its measured conductivity, and NaH 3 times a pressed pellet's.", "A separate calculation of its harmonic spectrum, by frozen waves, found no imaginary mode at its own wavevectors.", "The remaining notes are on the crystal's structure and ground state.", "The ground state's band edges weren't searched for again with spin–orbit coupling, so its gap with that may be too wide."]}, "run_times": {"this_property": ["Drawing of randomly displaced supercells: 10 s on 4 vCPUs (AMD EPYC).", "r²SCAN single point, 74 runs: from 5 s (186 atoms, 1 k-point) to 1.8 min (310 atoms, 2 k-points) on 16 vCPUs, summing to 26 min.", "r²SCAN DFPT permittivity and Born charges with their ground state (62 atoms, 12 k-points, further k-points of its own for the field's response): 60 s on 16 vCPUs (Intel Xeon).", "phono3py and FourPhonon, phonon Boltzmann transport with three-phonon scattering and randomly sampled four-phonon processes, after a fit of force constants to given forces (62 atoms, 45 three-phonon q-points): 23 min on 32 vCPUs (Intel Xeon).", "Together these used 20 vCPU-hours."]}}